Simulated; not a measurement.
{"formula": "SnHF3", "space_group": "P2_1/c", "property": "Mössbauer parameters", "of": {"nucleus": "119Sn"}, "method": {"name": "r²SCAN+rVV10", "program": "dft", "known_error": "In our tests its isomer shifts missed 27 measured ones by 0.12 mm/s on average, and its splittings were typically a quarter off, and too large for tin(II)."}, "notes": ["The parameters are for atoms at rest. Velocities are for the γ ray of 23.87 keV. The splitting has the sign of eQVzz, for the excited level's tabulated quadrupole moment Q of −132 mb (Stone, IAEA, INDC(NDS)-0833, 2021).", "The isomer shift is against CaSnO₃ or SnO₂, from the density at the nucleus by a straight line that is fitted to the measured shifts of 27 sites. How well it ranks similar crystals hasn't been tested.", "Spin–orbit coupling is left out, which can move the gradients at and beside Sn. In our tests it moved some heavy elements' by next to nothing, and Bi's in Bi₂Se₃ by over half.", "The remaining notes are on the crystal's structure and ground state.", "The gap of a halide in r²SCAN+rVV10 is typically 25 to 35% too narrow, by our tests."], "caution": "The crystal's structure or ground state is in some doubt; see the notes after the results.", "structure": {"cell": {"a": 7.475, "b": 5.34, "c": 9.513, "beta": 132.01}, "sites": [["Sn", "4e", 0.2024, 0.0993, 0.2416], ["H", "4e", 0.2407, 0.6053, 0.0878], ["F", "4e", 0.0976, 0.1425, 0.9642], ["F", "4e", 0.0935, 0.6527, 0.8897], ["F", "4e", 0.345, -0.0848, 0.7247]], "relaxed_in": "r²SCAN+rVV10", "starting_structure": "a calculated one from the Alexandria database"}, "values": {"sites": {"Sn": {"isomer_shift_mm_per_s": 3.69, "quadrupole_splitting_mm_per_s": 1.91, "Vzz_1e21_V_per_m2": -23.0, "asymmetry": 0.02, "Vzz_axis": "at 46° to its shortest bond (to F)"}}}, "ground_state": {"method": "r²SCAN+rVV10", "program": "dft", "energy_above_hull_meV_per_atom": 16, "magnetic_order": "none"}, "notes_on_the_results": {"notes": ["By Löwdin's projections, Sn's valence shell holds 1.80 s and 1.07 p electrons, of which the p orbital along the axis of Vzz holds 0.51 electrons, and the two across it 0.28 each on average. These counts move charge from anions to cations, so they compare only between sites with like neighbours, and to about 0.03 electron. In our tests such counts followed large changes of a gradient, but not always those of about 10%. In a few test crystals an s electron was worth about +3.6 mm/s of shift, and a p electron −0.4.", "The remaining notes are on the crystal's structure and ground state.", "The crystal's relaxation moved far from the starting structure."]}, "run_times": {"this_property": ["r²SCAN+rVV10 single point with electric field gradients (20 atoms, 144 k-points): 8 s on 16 vCPUs (Intel Xeon).", "r²SCAN+rVV10 single point (20 atoms, 144 k-points): 11 s on 16 vCPUs (Intel Xeon).", "Together these used 5.1 vCPU-minutes."]}}